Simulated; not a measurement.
{"formula": "KC6O3NH2Cl2", "space_group": "P-1", "property": "Seebeck coefficient against doping and temperature", "of": {"carriers": "electrons"}, "method": {"name": "Boltzmann equation at a constant relaxation time, on HSE06's bands with spin–orbit coupling, as our own script fitted them to its levels and r²SCAN's", "program": "The DFT code and BoltzTraP2 26.3.1", "known_error": "In our only tests with gaps over 1 eV in r²SCAN, on three oxides and TiCoSb, whose gaps reach 2.2 eV, it fell short of all 14 measured coefficients, typically by a third. Our checks add no k-points between the lines that a note describes, so a value can occasionally be off by several times what they show, above all where many bands cross near an edge, as in a supercell."}, "notes": ["Each mass is that of one parabolic band with as many electrons and the same conductivity or Seebeck coefficient.", "The values without an axis are for grains of all orientations side by side. In so low a symmetry the axes are the conductivity's principal ones, which are found anew at each doping and temperature.", "While one sign of carrier conducts, the coefficient depends on how the relaxation time changes with energy, and not on its length. The second set of values has scattering in proportion to the density of states, which in doped crystals missed measurements by more, nearly always falling short, and sometimes had the wrong sign.", "The highest power factor is sought among the dopings of 10¹⁷ to 10²¹ per cm³ that give the coefficient the carriers' own sign, and leave the Fermi level within 0.5 eV of the gap.", "Doping only moves the Fermi level in the static crystal's bands, which is crude at 10²¹ per cm³. Phonon drag and polarons are left out, and whether the crystal can be so doped or so heated isn't calculated.", "The remaining notes are on the crystal's structure and ground state.", "The gap in r²SCAN+rVV10 is typically 20 to 30% too narrow, by our tests."], "caution": "Some of these results are doubtful; see the notes after them.", "structure": {"cell": {"a": 4.321, "b": 6.66, "c": 14.718, "alpha": 88.63, "beta": 81.11, "gamma": 77.17}, "sites": [["K", "2i", 0.1753, 0.2, 0.4474], ["C", "2i", 0.1415, 0.9765, 0.7765], ["C", "2i", 0.1683, 0.0343, 0.8629], ["C", "2i", 0.2543, 0.0741, 0.693], ["C", "2i", 0.3163, 0.1984, 0.8734], ["C", "2i", 0.4188, 0.2339, 0.7097], ["C", "2i", 0.4423, 0.2959, 0.7987], ["O", "2i", 0.2116, 0.0173, 0.6156], ["O", "2i", 0.2809, 0.5346, 0.3474], ["O", "2i", 0.4221, 0.7211, 0.4452], ["N", "2i", 0.4245, 0.6689, 0.364], ["H", "2i", 0.0773, 0.9535, 0.9222], ["H", "2i", 0.4357, 0.5819, 0.1937], ["Cl", "2i", -0.0301, 0.7699, 0.7631], ["Cl", "2i", 0.3469, 0.272, 0.9832]], "relaxed_in": "r²SCAN+rVV10", "starting_structure": "a measured one from the Crystallography Open Database"}, "values": {"net_doping_per_cm3": [1e+18, 1e+19, 1e+20, 1e+21], "seebeck_coefficient_microvolt_per_K": {"300 K": [-695, -497, -300, -114], "600 K": [-755, -557, -358, -158], "900 K": [-774, -575, -376, -173]}, "seebeck_coefficient_with_scattering_by_density_of_states_microvolt_per_K": {"300 K": [-630, -431, -235, -53], "600 K": [-715, -517, -319, -122], "900 K": [-748, -550, -351, -150]}, "seebeck_coefficient_by_axis_microvolt_per_K": {"best conducting": {"300 K": [-689, -491, -294, -110], "600 K": [-755, -556, -358, -159], "900 K": [-775, -576, -378, -175]}, "second": {"300 K": [-702, -503, -307, -119], "600 K": [-758, -559, -361, -159], "900 K": [-774, -575, -376, -172]}, "third": {"300 K": [-706, -508, -310, -116], "600 K": [-752, -554, -355, -152], "900 K": [-768, -569, -370, -165]}}, "conductivity_over_relaxation_time_1e18_per_ohm_m_s": {"300 K": [0.0029, 0.029, 0.27, 1.9], "600 K": [0.0013, 0.013, 0.13, 1.1], "900 K": [0.00087, 0.0087, 0.086, 0.75]}, "conductivity_over_relaxation_time_by_axis_1e18_per_ohm_m_s": {"best conducting": {"300 K": [0.005, 0.05, 0.47, 3.2], "600 K": [0.0023, 0.023, 0.22, 1.8], "900 K": [0.0015, 0.015, 0.15, 1.3]}, "second": {"300 K": [0.0025, 0.025, 0.24, 1.8], "600 K": [0.0012, 0.012, 0.12, 1.0], "900 K": [0.00079, 0.0079, 0.078, 0.68]}, "third": {"300 K": [0.0011, 0.011, 0.11, 0.81], "600 K": [0.00054, 0.0054, 0.053, 0.44], "900 K": [0.00034, 0.0034, 0.034, 0.29]}}, "fermi_level_above_the_conduction_band_bottom_eV": {"300 K": [-0.16, -0.1, -0.04, 0.03], "600 K": [-0.38, -0.26, -0.14, -0.01], "900 K": [-0.61, -0.43, -0.25, -0.06]}, "conductivity_mass_in_electron_masses": {"300 K": [9.8, 9.9, 10, 15], "600 K": [21, 21, 22, 26], "900 K": [32, 32, 33, 38]}, "seebeck_mass_in_electron_masses": {"300 K": [4.8, 4.8, 4.7, 4.2], "600 K": [3.8, 3.8, 3.8, 3.3], "900 K": [2.9, 2.9, 2.9, 2.5]}, "highest_power_factor_over_relaxation_time_1e10_W_per_m_K2_s": {"300 K": 3.3, "600 K": 2.9, "900 K": 2.3}, "doping_at_that_power_factor_per_cm3": {"300 K": 4e+20, "600 K": 6e+20, "900 K": 7e+20}, "seebeck_coefficient_at_that_power_factor_microvolt_per_K": {"300 K": -192, "600 K": -199, "900 K": -204}, "gap_of_these_bands_eV": 2.19}, "ground_state": {"method": "r²SCAN+rVV10", "program": "dft", "energy_above_hull_meV_per_atom": 484, "magnetic_order": "none"}, "notes_on_the_results": {"notes": ["The electrons are so heavy that they may hop rather than move in bands, which the calculation assumes.", "The bands are r²SCAN's, corrected by a fit to HSE06's own levels at 37 k-points. Near the edges the fit misses a point that is left out of it by about 1 meV, on average.", "The bands have a gap of 2.19 eV, against a gap of 1.51 eV in r²SCAN with spin–orbit coupling.", "The sums count the calculated bands' states within 1.2 eV of the band edges, with BoltzTraP2's limit on the Fermi function's argument (fd._FD_XMAX) set to 60. For the second set, our script finds the mean squared velocity at each energy in bins of 0.005 meV, on up to eight randomly shifted k-meshes.", "BoltzTraP2 interpolated the bands from 708 k-points that symmetry leaves distinct, and misses further points near the edges by about 1 meV. The crystal's lattice planes lie up to 14.5 Å apart, so each k-point near a band edge was put on a line of 16 across the zone, at right angles to those planes. As a check, the sums were repeated with lines of half as many, and with a Fourier series that is smoother from one line to the next, each time with other random shifts. That changes the given tables of Seebeck coefficients and conductivities by 3% or less, with a coefficient's size taken as at least 86 μV/K and at most 500.", "The remaining notes are on the crystal's structure and ground state.", "Its volume ends 7% smaller than in the measured structure from which it began. The calculation leaves out thermal and zero-point expansion."]}, "run_times": {"this_property": ["r²SCAN single point, 2 runs (30 atoms): 8 s (30 k-points) and 19 s (120 k-points) on 16 vCPUs (AMD EPYC).", "r²SCAN single point with band energies, 2 runs (30 atoms, 30 k-points): 10 s (bands at 7 k-points) and 13 s (bands at 78 k-points) on 16 vCPUs (AMD EPYC).", "r²SCAN+SOC single point with band energies, 3 runs (30 atoms, 30 k-points): from 15 s (bands at 7 k-points) to 1.9 min (bands at 82 k-points) on 16 vCPUs, summing to 3.5 min.", "Gaussian-process model of a hybrid's correction to the bands, 3 runs: 1 to 2 s each on 4 vCPUs (AMD EPYC), summing to 5 s.", "HSE06+SOC single point with band energies, 3 runs (30 atoms, 12 k-points, light settings): from 71 s (bands at 9 k-points) to 2.5 min (bands at 12 k-points) on 32 vCPUs (Intel Xeon), summing to 6.0 min.", "r²SCAN+SOC single point with band energies, 6 runs (30 atoms, 30 k-points): from 64 s (bands at 99 k-points) to 3.0 min (bands at 100 k-points) on 16 vCPUs (Intel Xeon), summing to 11 min.", "BoltzTraP2, band interpolation and Boltzmann transport, 3 runs (30 atoms, 4 bands): from 7 s (356 irreducible k-points) to 27 s (708 irreducible k-points) on 4 vCPUs (AMD EPYC), summing to 58 s.", "Together these used 7.4 vCPU-hours."]}}